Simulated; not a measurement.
{"material": "amorphous Si₆₉Al₂₅B₆ oxide", "family": "silicate glasses and oxynitrides", "design": {"base": "Si", "second": "Al", "second_percent": 25, "third": "B", "third_percent": 6, "fourth": null, "fourth_percent": 0, "nitrogen": 0}, "nominal_atomic_percent": {"Al": 8.79, "B": 2.11, "O": 64.85, "Si": 24.25}, "method": "One cell of this glass, which learned potentials quenched from the melt and DFT then relaxed. One cell's values scatter about the glass's. Springs kept the hot anions from pairing. So fast a quench leaves more disorder than a real glass has, and the composition may really crystallise or unmix. VASP then calculated the cells in r²SCAN+rVV10 at one k-point, without spin. A cell counts as relaxed if no force is over 0.15 eV/Å. A learned potential proposes how the ions follow a strain or a field, and directions in which it slides are pinned. That can leave one cell's modulus a fifth too high. The moduli are Voigt's averages, an upper bound. Neighbours are counted within 1.32 times the cation's usual distance to its three nearest anions, and their means are over the cations. The mean bond length averages each kind of bond's median. The formation energy is from the elements' crystals and molecules, whose runs had their own cutoff and k-meshes, with no correction. The electrons' responses are plain r²SCAN's. The spectrum is of independent electrons on a finer mesh, with the empty bands raised by HSE06's shift. Tauc's line is fitted where α is 30,000 to 200,000 per cm, and no gap is given where it ends well below the cells' lowest transitions. The index is at 633 nm, from ε∞ in a finite field, with that spectrum's dispersion.", "check_against_measurements": {"summary": "Against measurements on dense films and bulk glasses of oxides and oxynitrides, this method's mean error, and its root-mean-square error in a change, were: density 1% low and 5% (45 cases); Young's modulus 18% low and 21% (29 cases); index 1% high and 3% (34 cases); dielectric constant κ 3% low and 37% (76 cases); Tauc gap 13% low and 23% (31 cases, and 1 with no value). Over amorphous materials of all sorts, they were 1% high and 2% for 50 bond lengths, and 1% high and 13% for 53 coordination numbers. No formation energy or thermal conductivity was compared.", "properties": {"density": {"bar": "met", "least_change_taken_as_resolved": "12%"}, "Young's modulus": {"bar": "missed, with an error in a change of 21% (23% among films), against a bar of 11% and 64% for predicting no change", "least_change_taken_as_resolved": "26%"}, "refractive index": {"bar": "missed, with an error in a change of 4.1% among films, against a bar of 3.5% and 19% for predicting no change", "least_change_taken_as_resolved": "7%"}, "dielectric constant κ": {"bar": "missed, with an error in a change of 37% (45% among films), against a bar of 15% and 90% for predicting no change", "least_change_taken_as_resolved": "57%"}, "Tauc gap": {"bar": "missed, with an error in a change of 23%, against a bar of 9% and 39% for predicting no change", "least_change_taken_as_resolved": "26%"}, "mean bond length": {"bar": "missed, with an error in a change of 2.7% among films, against a bar of 2% and 22% for predicting no change", "least_change_taken_as_resolved": "4%"}, "mean coordination number": {"bar": "missed, with an error in a change of 13% (15% among films), against a bar of 10% and 69% for predicting no change", "least_change_taken_as_resolved": "17%"}}}, "atoms_in_the_cell": {"Al": 8, "B": 2, "O": 63, "Si": 24}, "density_g_per_cm3": 2.353, "youngs_modulus_gpa": 64.454, "mean_coordination": 4.0, "mean_bond_length_angstrom": 1.646, "formation_energy_ev_per_atom": -2.961, "static_dielectric_constant": 4.43, "refractive_index": 1.501, "tauc_gap_ev": 6.725, "bulk_modulus_gpa": 32.755, "shear_modulus_gpa": 27.497, "electronic_dielectric_constant": 2.228, "hse06_gap_between_levels_at_gamma_ev": 6.28, "failures": [], "structure_from_the_learned_potential": {"cubic_cell_side_angstrom": 11.142, "positions_angstrom": {"Al": [[7.063, 3.775, 1.575], [11.006, 9.4, 0.312], [0.913, 0.309, 7.491], [7.86, 5.516, 8.663], [7.491, 9.343, 2.138], [10.351, 4.496, 8.407], [2.798, 2.345, 9.35], [4.775, 4.548, 8.094]], "B": [[1.282, 4.579, 2.438], [4.981, 3.905, 10.822]], "O": [[1.576, 2.609, 10.493], [1.354, 0.193, 5.824], [6.042, 8.595, 1.59], [1.829, 10.26, 8.367], [8.353, 7.636, 5.964], [3.6, 9.154, 10.001], [4.244, 2.669, 10.532], [8.411, 4.596, 0.78], [6.451, 5.821, 7.73], [6.899, 5.017, 5.247], [4.928, 6.342, 2.59], [2.211, 8.96, 5.101], [11.021, 5.392, 9.708], [3.552, 0.599, 9.692], [1.09, 1.377, 1.618], [5.094, 4.785, 9.832], [10.662, 6.286, 5.476], [4.303, 4.323, 4.014], [2.401, 3.308, 5.659], [4.488, 10.0, 7.808], [10.541, 10.811, 10.649], [7.623, 8.891, 3.782], [4.846, 2.291, 5.373], [9.17, 5.425, 7.391], [2.866, 6.531, 4.248], [8.286, 0.679, 9.842], [7.204, 3.361, 3.198], [0.663, 4.838, 3.637], [9.815, 6.468, 3.071], [2.264, 10.929, 3.398], [4.425, 5.343, 6.546], [5.882, 0.57, 11.017], [4.039, 10.805, 5.399], [10.648, 8.024, 10.212], [0.583, 3.9, 1.504], [7.875, 10.792, 1.252], [6.03, 0.721, 6.957], [8.77, 3.978, 9.375], [8.351, 6.973, 9.455], [0.959, 7.903, 3.075], [6.456, 9.63, 5.992], [10.431, 0.466, 8.111], [3.654, 8.616, 2.941], [10.24, 2.571, 11.123], [2.562, 4.976, 2.178], [0.216, 6.539, 0.982], [9.998, 8.735, 1.641], [8.925, 9.555, 8.978], [5.793, 3.167, 7.727], [3.628, 0.768, 1.275], [3.057, 3.804, 8.265], [0.42, 3.889, 7.369], [7.708, 2.328, 0.447], [7.487, 2.565, 5.708], [9.3, 4.228, 4.503], [5.881, 7.296, 5.354], [5.502, 3.939, 0.908], [1.915, 7.03, 10.114], [1.553, 9.116, 0.528], [10.279, 7.71, 7.693], [3.774, 7.475, 0.672], [2.983, 2.239, 3.366], [1.87, 1.794, 7.872]], "Si": [[2.402, 8.013, 3.822], [8.89, 3.416, 10.956], [2.469, 1.036, 2.421], [3.633, 3.01, 4.636], [0.619, 2.575, 0.6], [9.448, 8.058, 9.052], [2.678, 8.225, 10.933], [7.727, 3.776, 4.645], [5.232, 10.553, 6.482], [10.376, 5.377, 4.153], [0.419, 6.619, 10.53], [7.485, 0.698, 0.099], [4.688, 7.823, 1.949], [5.882, 5.885, 6.155], [2.465, 10.56, 4.985], [3.67, 5.553, 3.24], [9.6, 6.809, 6.543], [10.805, 7.439, 2.234], [7.091, 8.377, 5.21], [9.613, 11.0, 9.345], [6.063, 2.244, 6.461], [1.891, 3.304, 7.169], [4.39, 1.088, 11.058], [3.322, 10.239, 8.875]]}}, "structure_relaxed_by_dft": {"cubic_cell_side_angstrom": 11.065, "positions_angstrom": {"Al": [[6.977, 3.744, 1.607], [10.895, 9.369, 0.341], [0.884, 0.334, 7.4], [7.763, 5.489, 8.62], [7.724, 9.188, 2.071], [10.246, 4.451, 8.377], [2.794, 2.328, 9.242], [4.737, 4.581, 8.04]], "B": [[1.296, 4.566, 2.348], [4.923, 3.898, 10.767]], "O": [[1.536, 2.48, 10.368], [1.295, 0.197, 5.732], [6.163, 8.519, 1.614], [1.774, 10.193, 8.276], [8.319, 7.603, 5.979], [3.529, 9.113, 9.944], [4.207, 2.651, 10.443], [8.314, 4.587, 0.809], [6.364, 5.807, 7.677], [6.89, 4.98, 5.224], [4.977, 6.294, 2.563], [2.217, 8.877, 5.093], [10.905, 5.342, 9.688], [3.557, 0.593, 9.545], [1.013, 1.342, 1.619], [5.046, 4.791, 9.787], [10.635, 6.211, 5.471], [4.299, 4.261, 3.924], [2.366, 3.327, 5.582], [4.418, 9.837, 7.7], [10.463, 10.767, 10.562], [7.728, 8.816, 3.753], [4.814, 2.288, 5.368], [9.085, 5.389, 7.361], [2.863, 6.468, 4.177], [8.206, 0.728, 9.737], [7.172, 3.281, 3.212], [0.665, 4.8, 3.552], [9.699, 6.421, 3.12], [2.217, 10.787, 3.333], [4.382, 5.311, 6.452], [5.833, 0.526, 10.956], [3.994, 10.774, 5.339], [10.549, 7.984, 10.195], [0.619, 3.88, 1.402], [7.916, 10.697, 1.194], [5.933, 0.706, 6.991], [8.653, 3.957, 9.321], [8.269, 6.943, 9.403], [0.927, 7.893, 3.08], [6.427, 9.605, 5.883], [10.336, 0.524, 8.022], [3.701, 8.565, 2.945], [10.125, 2.55, 11.035], [2.576, 4.972, 2.089], [0.156, 6.501, 1.036], [9.799, 8.682, 1.665], [8.858, 9.512, 8.898], [5.738, 3.171, 7.723], [3.546, 0.733, 1.214], [3.023, 3.819, 8.202], [0.395, 3.874, 7.33], [7.612, 2.316, 0.472], [7.447, 2.516, 5.735], [9.279, 4.137, 4.517], [5.877, 7.265, 5.268], [5.417, 3.909, 0.943], [1.897, 6.96, 10.121], [1.511, 9.054, 0.584], [10.257, 7.64, 7.685], [3.816, 7.476, 0.69], [2.956, 2.17, 3.343], [1.883, 1.789, 7.756]], "Si": [[2.412, 7.964, 3.786], [8.78, 3.405, 10.9], [2.413, 0.991, 2.382], [3.611, 2.98, 4.587], [0.587, 2.52, 0.558], [9.378, 8.015, 9.006], [2.659, 8.178, 10.914], [7.699, 3.709, 4.654], [5.182, 10.469, 6.418], [10.324, 5.307, 4.149], [0.388, 6.569, 10.508], [7.436, 0.686, 0.094], [4.774, 7.799, 1.95], [5.841, 5.863, 6.081], [2.429, 10.479, 4.933], [3.692, 5.512, 3.164], [9.565, 6.758, 6.523], [10.678, 7.398, 2.285], [7.103, 8.34, 5.146], [9.531, 10.966, 9.255], [6.012, 2.222, 6.475], [1.871, 3.316, 7.096], [4.349, 1.061, 10.946], [3.272, 10.147, 8.773]]}}, "run_times": ["melt and quench on the learned potential PET-MAD-S 1.6 (with VASP's single points, to correct its pressure), 6 runs (97 to 102 atoms): 5,555 to 7,754 s each on 4 vCPUs (AMD EPYC).", "r²SCAN+rVV10 relaxation in VASP, 6 runs (97 to 102 atoms): 246 to 356 s each on 16 vCPUs (AMD EPYC, Intel Xeon).", "r²SCAN response to a field in VASP, 4 runs (97 to 102 atoms): 981 to 1,810 s each on 16 vCPUs (AMD EPYC, Intel Xeon).", "r²SCAN+rVV10 force constants in VASP, 4 runs (97 to 102 atoms): 355 to 779 s each on 16 vCPUs (AMD EPYC, Intel Xeon).", "r²SCAN+rVV10 elastic constants in VASP, 6 runs (97 to 102 atoms): 605 to 1,428 s each on 16 vCPUs (AMD EPYC, Intel Xeon).", "HSE06 levels in VASP, 4 runs (97 to 102 atoms): 80 to 209 s each on 16 vCPUs (AMD EPYC, Intel Xeon).", "r²SCAN optical spectrum in VASP, 4 runs (97 to 102 atoms): 375 to 2,052 s each on 16 vCPUs (AMD EPYC, Intel Xeon).", "r²SCAN response to a field in VASP (again, by damped steps, as the Born charges had missed their sum rule), 3 runs (97 to 102 atoms): 953 to 3,114 s each on 16 vCPUs (AMD EPYC, Intel Xeon)."]}